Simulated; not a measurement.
{"formula": "NaGdOSe", "space_group": "I-4m2", "property": "magnetic ground state among collinear orders", "method": {"name": "r²SCAN", "program": "dft", "known_error": "On compounds whose moments are Gd's in our tests, it told rightly whether a magnet has a net moment or is an antiferromagnet in 74 of 88, and gave a net moment to 14 of the 68 antiferromagnets. Its competing phases and elements may have used any of our builds. Put on one zero, their energies agreed within 0.13 meV per atom in nine of ten, but about one magnetic run in fifty ended in another state."}, "notes": ["The moments are spins alone, and a site's is that within a sphere whose radius is about 0.4 of its atom's shortest bond.", "The gap in r²SCAN is typically 20 to 30% too narrow, by our tests."], "caution": "Some of these results are doubtful; see the notes after them.", "values": {"magnetic_order": "antiferromagnetic", "kind_of_order_is_decided_in_this_method": true, "net_moment_μB_per_formula_unit": 0.0, "site_moments_μB": {"Gd": [6.86, -6.86]}, "list_of_orders": [{"order": "the ground state's order (spins opposed in all of the Gd–Gd pairs at 3.59 Å and all at 8.31 Å)", "energy_meV_per_magnetic_atom": -5.0}, {"order": "spins opposed in all of the Gd–Gd pairs at 3.59 Å and none at 8.31 Å", "energy_meV_per_magnetic_atom": -5.0}, {"order": "spins opposed in half of the Gd–Gd pairs at 3.59 Å and all at 8.31 Å", "energy_meV_per_magnetic_atom": -4.1}, {"order": "spins opposed in half of the Gd–Gd pairs at 3.59 Å and none at 8.31 Å", "energy_meV_per_magnetic_atom": -4.0}, {"order": "parallel spins", "energy_meV_per_magnetic_atom": 0}]}, "structure": {"cell": {"a": 4.03, "c": 20.988}, "sites": [["Na", "4e", 0, 0, 0.2016], ["Gd", "4f", 0, 0.5, 0.052], ["O", "2a", 0, 0, 0], ["O", "2b", 0, 0, 0.5], ["Se", "4e", 0, 0, 0.3425]], "relaxed_in": "r²SCAN", "starting_structure": "a calculated one from the Open Quantum Materials Database"}, "ground_state": {"method": "r²SCAN", "program": "dft", "energy_above_hull_meV_per_atom": 73}, "notes_on_the_results": {"notes": ["By their coarse meshes of k-points, the list's energies can be several meV off.", "The crystal's relaxation began in space group C2 with 8 atoms in the primitive cell, and ended within 0.03 Å of the higher symmetry of space group I-4m2.", "Spins are opposed in all of the Gd–Gd pairs at 3.59 Å and in none at 4.03 Å. The spins form alternating (001) layers, 2.2 to 8.3 Å apart.", "This is the lowest state found from eight collinear starts. The list's distances and energies, per Gd, are from rougher runs with fewer k-points, on the structure relaxed from parallel spins. With the two compared states relaxed and with the full k-points, this state lies 5.1 meV per Gd below parallel spins. The list leaves out further states, from −3.6 up."]}}